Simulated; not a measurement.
{"title": "the first reaction of H₂O₂ near the Si–Si back bond of (*Si)(*SiH)₂SiH, on Si(110), with one H on each top Si atom", "sort": "an etchant's first reaction at a bond", "process": "chemical etching, by neutral molecules or atoms in a vacuum, with no ions, light or solvent", "equation": "the surface + H₂O₂(g) → H₂O (near the surface, with no covalent bond to it) + O (on the site's own Si49 and its neighbour H73), with the surface's Si49–H73 parted", "notation": "A star marks an atom that is bound to the rest of the solid, a dot a dangling bond, and (g) one molecule or atom in the gas.", "surface": "Si(110), with one H on each top Si atom.", "molecules": ["H₂O₂, hydrogen peroxide"], "method": {"slab": "The slab was cut from the bulk crystal, with 5 atomic layers and an H-capped back. The lowest layer and its H are held. For this record DFT relaxed all but the 24 held atoms of the slab's 84 (Si₆₀H₂₄), in a periodic cell of 11.53 by 10.87 Å at 90° (1.25 nm²) that is 27.5 Å high. The cell's sides and the held atoms' places were set beforehand, with our DFT code, another plane-wave PAW code.", "dft": "Plane-wave PAW DFT in VASP 6.6.1, with a cutoff of 500 eV, a 2×2 mesh of k-points shifted from Γ by 0.5 and 0.5 of a step, Gaussian smearing of 0.01 eV and a dipole correction. Each gas is one molecule in a box, at the same cutoff. The PAW datasets are VASP's H_GW, O_GW_new and Si, whose projectors are applied in real space on slabs. Structures were converged on r²SCAN+rVV10's own forces, to 0.03 eV/Å unless a doubt says otherwise, by our optimiser, in which a learned potential only chooses the next point. Each energy is then a single point from a fresh start, with its total moment held at a whole number. Where a closed shell on a slab had orbitals that polarise easily, or a narrow gap, a start with opposed moments was tried too, and a triplet if that won, if the gap was narrow or, in r²SCAN+rVV10, if one atom had filled and empty levels close together. A molecule with a small gap was tried at other total moments. Other methods began from r²SCAN+rVV10's moments, and on a slab kept an open shell's total. The lowest state is given, and that search can miss a lower one. The values in HSE06-D3(BJ), rev-vdW-DF2 and RPBE are such single points on r²SCAN+rVV10's structures, and not those methods' own minima or saddles. RPBE has no dispersion term, so can put a state that dispersion binds, as it does a large adsorbed molecule, far too high. Short launches in RPBE start each run, seed its spins, and print the charges of r²SCAN+rVV10's orbitals, which they then hold still. Their energies and forces, of which VASP can warn, aren't used. HSE06's exact exchange is on VASP's coarser grid (PRECFOCK = Fast), which by an estimate puts about 1% of such cases off by 0.02 to 0.05 eV, or over 10% of a small value.", "search": "Paths were searched with the potential PET-MAD (PET-MAD-S 1.6, learned from r²SCAN without spin), with D3(BJ) added. From 3 choices of reacting atoms it relaxed 106 poses with the bonds half made, tried to climb from 20 of them to saddles, and drove the bonds from 10 other starts, and found 23 paths, repeats included. The choices were of these sorts: end on; side on. 6 of the lowest paths were then tried in DFT. The record gives one that runs downhill from the gas if there is one, and otherwise the lowest, preferring those without side reactions. Each saddle has a negative curvature in DFT, and was followed down on both sides. A lower path, or another reaction altogether, may exist. Any barrier between the gas and the path's start wasn't searched for in DFT. Beside those counts, a second search from 40 new starts, with another learned potential, offered DFT no further path. Paths that begin after some other reaction were refused.", "clusters": "A value “on a cluster” is the slab's in HSE06-D3(BJ), plus the named method's less HSE06-D3(BJ)'s on H18O2Si7, which is cut from each structure around the reacting atoms, with H on its 13 cut bonds. A gas is its own cluster. Those runs are PySCF's, all-electron and scalar-relativistic (X2C), with density fitting and no counterpoise correction. The functionals are in x2c-TZVPPall with added diffuse functions, and the VV10 and rVV10 terms are evaluated on densities that were converged without them. CCSD(T) is on restricted Hartree–Fock orbitals in x2c-TZVPPall, with a frozen core, and without the empty natural orbitals that MP2 and HSE06 hardly fill. MP2 adds those orbitals and the step to x2c-QZVPPall with diffuse functions, without extrapolating. Whatever the cluster leaves out, such as most of a molecule's binding by dispersion, stays the hybrid's. As a test of the cut, the change from r²SCAN+rVV10 to HSE06-D3(BJ) in the reaction energy differs by 0.05 eV between cluster and slab, or 1% of that value. In six steps of deposition, ωB97M-V's values on a cluster lay a mean 0.07 eV (6%) from its values on the whole slab in our DFT code, mostly binding more, and 0.19 eV (25%) for one adsorption.", "zero_point_terms": "They are harmonic, from the vibrations of 10 atoms at and around the reacting bonds, with all the others held. DFT's are from central differences of 0.03 Å, which soften the turning of an X–H, so that a free H₂'s or HF's reads up to about 200i cm⁻¹. "}, "known_errors": ["Where 17 saddles from the same search were set against experiments, mostly for small molecules on silicon and metals, r²SCAN+rVV10's energy from the gas was off by 0.38 eV on average (70% of their mean size), and too low in 16. Against seven measured activation energies of eliminations from silanes, halodisilanes and germanes in the gas, r²SCAN+rVV10 with zero-point terms was off by 0.18 eV on average (8%), and missed our mark on the changes between like reactions (0.28 eV off, or about 100% of their mean size). On those molecules ωB97M-V (7%) and CCSD(T) (5%) met our marks. The highest step of one atom's removal didn't predict the measured activation energies of eight whole etches of Si and SiO₂, and missed our mark. Three of those, all by halogens or their atoms, had a stage for which no path to a stable product was found, and the other five were off by 0.8 eV on average (about 80%). These checks, and any counts of repeated searches, are from calculations in our DFT code, another code. The quickest 26 of 28 steps that were searched afresh in both codes had the same sort of outcome, though in one a search found only a part of the path. Their r²SCAN+rVV10 barriers and other energies differed by a mean 0.018 eV (under 2%), and by at most 0.05 eV but for two reaction energies (0.13 and 0.28 eV), whose searches probably found different products. The other 2 weren't compared.", "In a random 44 steps with a whole barrier, a harder search from another seed moved that by a mean 0.04 eV (3%), and lowered no highest saddle by over 0.05 eV, but in two it found only a barrier 0.3 or 0.5 eV (5 or 48%) higher. Of eight with a partial or stray path, it lowered one by 1.05 eV (75% of those barriers' mean). Of 11 with no barrier, it gave a saddle in one. ", "Energies are electronic ones, extrapolated to no smearing, with no zero-point, thermal or entropy terms and no spin–orbit coupling. They hold for this slab and coverage, and the slab's size wasn't varied for this case.", "Only this bond was searched, so the etchant may react more easily at another. "], "doubts": ["Some of these results are doubtful; see the notes after them."], "reacting_bonds": {"mechanism_searched": "A search for the cleavage of just this bond found no path from the whole etchant and surface. So this one asked only for one O–O bond's parting beside it, and the equation tells what followed.", "how_the_search_began": "end on", "bonds_to_break": ["O85–O86"], "pairs_that_the_search_drew_together": ["Si46–O85"]}, "outcome": "One saddle was found on the path.", "values": [{"quantity": "barrier", "definition": "The energy of the saddle less that of the path's start.", "eV": {"r²SCAN+rVV10": 0.8, "CCSD(T) on a cluster": null, "HSE06-D3(BJ)": 1.21, "rev-vdW-DF2": 0.63, "RPBE": 0.84, "ωB97M-V on a cluster": null}, "agreement": "The slab's 3 methods with dispersion span 0.58 eV, or 72% of r²SCAN+rVV10's value.", "zero_point_term_to_add_eV": {"r²SCAN+rVV10": -0.1}}, {"quantity": "saddle's energy from the gas", "definition": "The energy of the saddle less that of the reactants apart. It's negative where the saddle lies below the gas's level.", "eV": {"r²SCAN+rVV10": 0.58, "CCSD(T) on a cluster": null, "HSE06-D3(BJ)": 1.03, "rev-vdW-DF2": 0.43, "RPBE": 0.92, "ωB97M-V on a cluster": null}, "agreement": "The slab's 3 methods with dispersion agree on the sign, and span 0.60 eV, or 103% of r²SCAN+rVV10's value. RPBE, without dispersion, has the same sign as r²SCAN+rVV10.", "zero_point_term_to_add_eV": {"r²SCAN+rVV10": -0.09}}, {"quantity": "reverse barrier", "definition": "The energy of the saddle less that of the path's end.", "eV": {"r²SCAN+rVV10": 5.06, "CCSD(T) on a cluster": null, "HSE06-D3(BJ)": 5.46, "rev-vdW-DF2": 4.67, "RPBE": 4.74, "ωB97M-V on a cluster": null}, "agreement": "The slab's 3 methods with dispersion span 0.79 eV, or 16% of r²SCAN+rVV10's value.", "zero_point_term_to_add_eV": {"r²SCAN+rVV10": -0.18}}, {"quantity": "largest rise", "definition": "Each method's own largest rise from one state to a later one, between the reactants and the products, among the states that it calculated. In r²SCAN+rVV10 it's from the path's start to the saddle.", "eV": {"r²SCAN+rVV10": 0.8, "CCSD(T) on a cluster": null, "HSE06-D3(BJ)": 1.21, "rev-vdW-DF2": 0.63, "RPBE": 0.92, "ωB97M-V on a cluster": null}, "agreement": "The slab's 3 methods with dispersion span 0.58 eV, or 72% of r²SCAN+rVV10's value.", "zero_point_term_to_add_eV": {"r²SCAN+rVV10": -0.1}}, {"quantity": "adsorption energy", "definition": "The energy of the path's start less that of the reactants apart. It's negative where the gas binds, before it reacts. Only places near the reacting sites were searched.", "eV": {"r²SCAN+rVV10": -0.22, "CCSD(T) on a cluster": -0.17, "HSE06-D3(BJ)": -0.18, "rev-vdW-DF2": -0.2, "RPBE": 0.08, "ωB97M-V on a cluster": -0.17}, "agreement": "The slab's 3 methods with dispersion agree on the sign, and span 0.04 eV, or 18% of r²SCAN+rVV10's value. RPBE, without dispersion, has the opposite sign to r²SCAN+rVV10.", "zero_point_term_to_add_eV": {"r²SCAN+rVV10": 0.01}}, {"quantity": "reaction energy", "definition": "The energy of the path's end less that of the reactants apart. It's negative where the step releases energy. The product is the minimum in which this path ends, and may not be the lowest.", "eV": {"r²SCAN+rVV10": -4.49, "CCSD(T) on a cluster": -4.52, "HSE06-D3(BJ)": -4.43, "rev-vdW-DF2": -4.24, "RPBE": -3.82, "ωB97M-V on a cluster": -4.48}, "agreement": "The slab's 3 methods with dispersion agree on the sign, and span 0.25 eV, or 6% of r²SCAN+rVV10's value. RPBE, without dispersion, has the same sign as r²SCAN+rVV10.", "zero_point_term_to_add_eV": {"r²SCAN+rVV10": 0.09}}], "rate_constants": {"about": "log₁₀ of rates in s⁻¹ over one saddle at one site, by harmonic transition-state theory. Each takes its method's energies, and r²SCAN+rVV10's quantum vibrations of the atoms that the zero-point terms cover, with those under 50 cm⁻¹ raised to that. The spread is that of the methods with dispersion. It isn't the whole error, since tunnelling, other paths, anharmonic motion and the other atoms' entropy are left out. None is given where a barrier is too low for the theory, or from a molecule that the method binds by under 3kT. They haven't been checked against measurements, and aren't rates of growth or etching.", "tables": [{"of": "From the gas over the saddle. It's for a free site and an ideal gas at 1 Torr, and holds while adsorbed molecules mostly desorb again. None is given where they would mostly fill the site.", "rates": [{"celsius": 25, "log10_per_second": {"r²SCAN+rVV10": -6.1, "HSE06-D3(BJ)": -13.8, "rev-vdW-DF2": -3.7, "RPBE": -11.9}, "spread_in_decades": 10.1}, {"celsius": 250, "log10_per_second": {"r²SCAN+rVV10": -2.2, "HSE06-D3(BJ)": -6.6, "rev-vdW-DF2": -0.8, "RPBE": -5.5}, "spread_in_decades": 5.8}, {"celsius": 600, "log10_per_second": {"r²SCAN+rVV10": 0.2, "HSE06-D3(BJ)": -2.5, "rev-vdW-DF2": 1.0, "RPBE": -1.8}, "spread_in_decades": 3.5}]}, {"of": "From the path's start over the saddle. The molecule can desorb instead, so this doesn't rank gases by how readily they react.", "rates": [{"celsius": 25, "log10_per_second": {"r²SCAN+rVV10": -0.2, "HSE06-D3(BJ)": -7.3, "rev-vdW-DF2": 2.6, "RPBE": null}, "spread_in_decades": 9.9}, {"celsius": 250, "log10_per_second": {"r²SCAN+rVV10": 4.9, "HSE06-D3(BJ)": 0.9, "rev-vdW-DF2": 6.5, "RPBE": null}, "spread_in_decades": 5.6}]}, {"of": "Backwards from the path's end over the saddle.", "rates": [{"celsius": 25, "log10_per_second": {"r²SCAN+rVV10": -70.3, "HSE06-D3(BJ)": -77.0, "rev-vdW-DF2": -63.7, "RPBE": -64.8}, "spread_in_decades": 13.3}, {"celsius": 250, "log10_per_second": {"r²SCAN+rVV10": -34.8, "HSE06-D3(BJ)": -38.6, "rev-vdW-DF2": -31.0, "RPBE": -31.7}, "spread_in_decades": 7.6}, {"celsius": 600, "log10_per_second": {"r²SCAN+rVV10": -15.9, "HSE06-D3(BJ)": -18.1, "rev-vdW-DF2": -13.6, "RPBE": -14.0}, "spread_in_decades": 4.5}]}]}, "notes": ["CCSD(T) on a cluster gave no energy for the saddle. A closed shell or a doublet on the cluster can't stand for the slab's spin.", "ωB97M-V on a cluster gave no energy for the saddle. A closed shell or a doublet on the cluster can't stand for the slab's spin."], "states": {"about": "All of these are r²SCAN+rVV10's, unless a key names another method. An atom's number is its place in the cell, and a bonded neighbour is any atom within about 1.3 times the sum of the covalent radii, which at a saddle can be a mere contact. Energies count from the surface before the step, with any arriving gas far away. An imaginary wavenumber is from DFT's curvature along a direction that the optimiser's model gave, so its size is roughly a lower limit. Stiff vibrations are the harmonic ones above 1300 cm⁻¹, of the atoms around the reacting bonds alone. A slab's gap and edges are those of the whole thin slab at its k-points, surface states and underside included, so they aren't the material's own. Those points omit Γ, so they can overstate even the slab's gap, and serve only to compare states. Where a molecule has no bound empty level, its LUMO is a state of its box. The dipole is the whole cell's, and is positive where its positive end is on top. Bader's charges are left out where their basins were doubtful, and on a slab with covalent bonds between like atoms, where their signs can mislead. Hirshfeld's are on another scale, and are usually several times smaller. ", "in_order": [{"state": "the surface before the step", "is": "a minimum", "stiff_vibrations_per_cm": [2147], "bonded_neighbours_Å": {"Si46": "Si49 2.35, Si28 2.35, Si37 2.35, Si39 2.35"}, "hirshfeld_charges_e": {"Si46": 0.0}, "gap_eV": {"r²SCAN+rVV10": 2.07, "HSE06-D3(BJ)": 2.51}, "band_edges_from_the_vacuum_eV": {"r²SCAN+rVV10": {"highest_filled": -5.31, "lowest_empty": -3.23}, "HSE06-D3(BJ)": {"highest_filled": -5.54, "lowest_empty": -3.03}}, "dipole_e_Å": 0.0}, {"state": "the arriving gas", "is": "a molecule of H₂O₂", "lengths_Å": {"O85–O86": 1.45}, "stiff_vibrations_per_cm": [1326, 1430, 3721, 3733], "bonded_neighbours_Å": {"O85": "H87 0.97, O86 1.45", "O86": "H88 0.97, O85 1.45"}, "hirshfeld_charges_e": {"O85": -0.16, "O86": -0.16}, "homo_lumo_gap_eV": {"r²SCAN+rVV10": 5.91, "HSE06-D3(BJ)": 7.35}}, {"state": "the path's start", "is": "a minimum", "energy_eV": -0.22, "lengths_Å": {"O85–O86": 1.45, "Si46–O85": 5.39}, "stiff_vibrations_per_cm": [1335, 1412, 2137, 3635, 3704], "bonded_neighbours_Å": {"Si46": "Si49 2.35, Si28 2.35, Si37 2.35, Si39 2.35", "O85": "H87 0.97, O86 1.45", "O86": "H88 0.97, O85 1.45"}, "hirshfeld_charges_e": {"Si46": 0.0, "O85": -0.15, "O86": -0.13}, "gap_eV": {"r²SCAN+rVV10": 2.07, "HSE06-D3(BJ)": 2.51}, "dipole_e_Å": -0.05}, {"state": "the saddle", "is": "a saddle", "energy_eV": 0.58, "lengths_Å": {"O85–O86": 1.82, "Si46–O85": 3.79}, "imaginary_wavenumber_per_cm": 561, "stiff_vibrations_per_cm": [1398, 3728, 3757], "bonded_neighbours_Å": {"Si46": "Si49 2.34, Si39 2.36, Si28 2.36, Si37 2.36", "O85": "H87 0.97, H73 1.25", "O86": "H88 0.97"}, "hirshfeld_charges_e": {"Si46": 0.0, "O85": -0.14, "O86": -0.24}, "gap_eV": {"r²SCAN+rVV10": 1.34, "HSE06-D3(BJ)": 1.69}, "dipole_e_Å": -0.09, "other_bonds_since_the_reactants": "H73–O85 formed"}, {"state": "the path's end", "is": "a minimum", "energy_eV": -4.49, "lengths_Å": {"O85–O86": 2.92, "Si46–O85": 3.28}, "stiff_vibrations_per_cm": [1633, 3662, 3788, 3838], "bonded_neighbours_Å": {"Si46": "Si49 2.35, Si39 2.35, Si37 2.35, Si28 2.36", "O85": "H73 0.96, Si49 1.68", "O86": "H88 0.96, H87 0.97"}, "hirshfeld_charges_e": {"Si46": 0.0, "O85": -0.26, "O86": -0.3}, "gap_eV": {"r²SCAN+rVV10": 2.08, "HSE06-D3(BJ)": 2.51}, "dipole_e_Å": 0.01, "other_bonds_since_the_reactants": "Si49–O85, H73–O85 and O86–H87 formed, and Si49–H73 and O85–H87 parted"}]}, "structures": {"about": "Positions in Å of the reacting groups and the atoms that hold them, with the vacuum along +z. The minima and saddles are r²SCAN+rVV10's. The slab is periodic in its plane, so two bonded atoms may be printed a cell apart.", "the path's start": "Si28 5.77 4.08 11.04; Si37 3.85 1.36 12.95; Si39 7.69 1.35 12.96; Si46 5.77 2.71 12.95; Si49 5.77 4.09 14.85; H73 5.77 3.22 16.07; O85 5.67 1.26 18.15; O86 5.81 -0.16 17.87; H87 5.22 1.55 17.33; H88 5.12 -0.53 18.44", "the saddle": "Si28 5.76 4.07 11.04; Si37 3.83 1.35 12.98; Si39 7.69 1.35 12.97; Si46 5.76 2.70 12.95; Si49 5.78 4.16 14.79; H73 5.93 3.13 16.09; O85 5.77 2.04 16.69; O86 5.65 0.47 17.60; H87 4.85 2.18 16.96; H88 6.46 0.63 18.11", "the path's end": "Si28 5.77 4.08 11.05; Si37 3.84 1.35 12.96; Si39 7.69 1.36 12.95; Si46 5.76 2.71 12.96; Si49 5.76 4.08 14.87; H73 5.40 3.51 17.02; O85 5.74 3.09 16.23; O86 5.69 0.65 17.83; H87 5.84 1.34 17.17; H88 6.58 0.45 18.16"}, "notes_on_the_results": {"doubts": ["By the path's end, Si49–H73 and O85–H87 parted too. The search didn't ask for that, and the energies include it."]}, "run_times": ["search for the step's paths with the learned potential PET-MAD and D3(BJ), 2 runs (88 atoms): 2,670 to 4,457 s each on 16 vCPUs (AMD EPYC).", "starts for a second search with the learned potential PET-MAD and D3(BJ), 2 runs (88 atoms): 280 to 442 s each on 8 vCPUs (AMD EPYC).", "searches for saddles and their ends with a learned potential, and not DFT, 2 runs (88 atoms): 76 to 246 s each on one shared H100.", "search for the lowest product with the learned potential PET-MAD and D3(BJ) (88 atoms): 534 s on 16 vCPUs (AMD EPYC).", "single points of a molecule or a capped cluster in HSE06-D3(BJ), ωB97M-V, r²SCAN+rVV10, in a triple-zeta basis, in PySCF, 4 runs (4 to 27 atoms): 19 to 300 s each on 8 vCPUs (AMD EPYC, Intel Xeon).", "CCSD(T) of a molecule or a capped cluster in a triple-zeta basis, with MP2 in a quadruple-zeta one, in PySCF, 3 runs (23 to 27 atoms): 494 to 1,701 s each on 16 vCPUs (AMD EPYC, Intel Xeon).", "CCSD(T) of a molecule or a capped cluster in a triple-zeta basis, with MP2 in a quadruple-zeta one, in PySCF (4 atoms): 10 s on 8 vCPUs (AMD EPYC).", "search for open lines to the bond with the learned potential PET-MAD and D3(BJ) (88 atoms): 501 s on 16 vCPUs (Intel Xeon).", "search for an intact product with the learned potential PET-MAD and D3(BJ) (88 atoms): 392 s on 16 vCPUs (Intel Xeon)."]}